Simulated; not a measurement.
{"formula": "SrLaAsTe", "space_group": "R3m", "property": "effective masses", "method": {"name": "r²SCAN+rVV10 without spin–orbit coupling or phonons, as the bare bands' conductivity masses, averaged over each edge's carriers at 300 K", "program": "The DFT code and BoltzTraP2 26.3.1", "known_error": "In our tests against HSE06 with spin–orbit coupling, r²SCAN's mean masses were 8% off for the electrons of 12 semiconductors and 13% off for the holes of nine, which were mostly too light."}, "notes": ["A carrier's mass is the harmonic mean over directions.", "The distance to the next band is the least at one k-point, among the states within 0.1 eV of the edge.", "Spin–orbit coupling on its heavy atoms can change the masses markedly.", "Spin–orbit coupling splits a degenerate valence top, and can make the holes' density-of-states mass lighter.", "Coordinates of k are in the reciprocal axes of the conventional cell.", "The remaining notes are on the crystal's structure and ground state.", "Without spin–orbit coupling, a narrow gap in r²SCAN+rVV10 of a compound of Sb, Te, Hg or Tl can be too wide as well as too narrow.", "With spin–orbit coupling a gap in r²SCAN+rVV10 is usually too narrow, so it needn't be nearer the real one than the gap without."], "structure": {"cell": {"a": 4.511, "c": 22.513}, "sites": [["Sr", "3a", 0, 0, 0], ["La", "3a", 0, 0, 0.4833], ["As", "3a", 0, 0, 0.7485], ["Te", "3a", 0, 0, 0.241]], "relaxed_in": "r²SCAN+rVV10", "starting_structure": "a calculated one from the Alexandria database"}, "values": {"electron_mass_mₑ": 0.38, "electron_density_of_states_mass_mₑ": 1.0, "effective_density_of_conduction_states_at_300_K_per_cm3": 2.6e+19, "conduction_bottom_at": "zone-boundary point k = (0, 0.5, 1)", "distance_to_the_next_conduction_band_eV": 1.61, "hole_mass_mₑ": 0.65, "hole_masses_by_direction_mₑ": {"in the ab plane": 0.63, "along c": 0.7}, "hole_density_of_states_mass_mₑ": 0.97, "effective_density_of_valence_states_at_300_K_per_cm3": 2.4e+19, "valence_top_at": "Γ", "distance_to_the_next_valence_band_eV": 0.0}, "ground_state": {"method": "r²SCAN+rVV10", "program": "dft", "energy_above_hull_meV_per_atom": 73, "magnetic_order": "none"}, "notes_on_the_results": {"notes": ["Two bands meet at the valence top, to within 5 meV."]}, "run_times": {"this_property": ["r²SCAN+rVV10 single point with band energies, 4 runs (4 atoms, 64 k-points): from 12 s (bands at 58 k-points) to 32 s (bands at 205 k-points) on 4 vCPUs (AMD EPYC), summing to 98 s.", "r²SCAN+rVV10 single point with band energies, 2 runs (4 atoms, 64 k-points, bands at 320 k-points): 13 to 16 s each on 16 vCPUs.", "BoltzTraP2, band interpolation and Boltzmann transport (4 atoms, 4 bands, 697 irreducible k-points): 35 s on 4 vCPUs (AMD EPYC).", "Together these used 17 vCPU-minutes."]}}